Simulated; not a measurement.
{"defect": "a vacancy of O", "place": "1.7 Å into the amorphous SiO₂ from interface 2, Ge(001) under SiO₂", "stack": "SiO₂ on Ge(001)", "series": ["the O vacancy in a stack of SiO₂ on Ge(001), by its depth at interface 2, Ge(001) under SiO₂"], "model": "The clean cell has 201 atoms and is 11.4 × 11.4 Å in the plane. It repeats 17 Å of Ge and 12 Å of amorphous SiO₂, with no vacuum. In the plane the Ge has r²SCAN's lattice constant (a = 5.677 Å). The film is one small, fully bonded network of about 2.2 g/cm³, which stands in for the glass. The channel's atoms with one, two and three bonds to O number 2, 5 and 0 at interface 1, and 2, 6 and 0 at interface 2. The cell is one of 48 networks that were annealed by switching bonds under a model of springs, with four H atoms on chosen sorts of site. The learned potential PET-MAD relaxed the lowest, and r²SCAN chose among eight for a low energy, a clean gap, a small field in the channel and a usual density. The cell was aged until 47 anneals and pushes with PET-MAD proposed nothing that r²SCAN put 0.01 eV lower. r²SCAN then relaxed its atoms and its period. A real interface has many local structures, and this is only one.", "method": "Plane-wave PAW DFT in our DFT code, with waves that fade out about a cutoff of 510 eV and end at 561, the one k-point (¼, ¼, ¼) and 0.01 eV of Gaussian smearing. The meta-GGA r²SCAN and the screened hybrid HSE06 each relaxed all the atoms, at a fixed lattice. The learned potential PET-MAD, which knows no charge, relaxed 48 starts near this site and proposed 13 forms. Rough neutral single points, and then the relaxed states' orbitals, suggested which charges could be stable with the Fermi level between about -1.6 and 2.5 eV on HSE06's scale below. No charge past ±4 was tried, nor past ±2 in a cell that differs from the clean one only by an O atom or an added H. r²SCAN relaxed the likeliest forms, and some that were built by rule, with the charge +2, +1 or 0. In each charge that it held, it also relaxed any new form among the lowest two that another learned potential found from those forms and 32 or more distortions. That search had two rounds, whose starts and forms are counted together, repeats included. The second had more and other distortions, and handed up to twice as many forms to r²SCAN. HSE06 relaxed the lowest of them and further starts, with the charge 0. Each charge's lowest state was then solved again, in every functional, with a free spin and a search for lower electronic states. A charge counts only if it stays at the defect. Its periodic images are removed by this study's own solution of Komsa and Pasquarello's model, with a Gaussian charge and a fitted dipole between layers of calculated permittivity, lined up at the far atoms. As a check, HSE06 relaxed each state again in a cell of twice the area, without that search. A layer's band edges are calculated apart, in the same functional on a k-mesh, and lined up by the potential at its inner atoms. They are the bulk material's, and lack a thin layer's confinement, though a monolayer's are those of the lone sheet. A crystal's have r²SCAN's shift from spin–orbit coupling, which nothing else has, and a glass's lie in the tails of its bands. No energy has vibrations or temperature.", "known_errors": "Against 10 measured levels of dangling bonds at Si and SiC under SiO₂, HSE06 was 0.58 eV off on average (28% of the gap). That failed our check, as it did no better between like cases than predicting no change. On Si its +1/0 levels were on average 0.31 eV too low (28%), and its 0/−1 levels 0.13 eV too high (12%). On SiC those of a C adatom over a second-layer C, which may not be the measured centre, were 2.01 eV too high (62%). Against 46 measured levels of main-group defects in bulk crystals, placed in the middle of such stacks' channels, HSE06 gave a value for 43, and was 0.13 eV off on average (7% of the gap). That missed our marks, but beat predicting no change between like cases. Against 24 measured levels of transition metals placed likewise, HSE06 was 0.18 eV off on average (13% of the gap). That passed our check. Against 9 measured levels in insulators, which are less surely assigned, HSE06 gave a value for 7, and was 0.54 eV off on average (8% of the insulator's calculated gap), mostly too low. That missed our marks, but beat predicting no change between like cases. Against 36 measured valence offsets at insulators, HSE06 was 0.73 eV off on average (36% of their size), mostly too low. That missed our marks, but beat predicting no change between like cases. HSE06's isotropic hyperfine couplings were a median of 22% from 9 measured ones. That missed our marks, but beat predicting no change between like cases. A 4×4 k-mesh moved r²SCAN's formation energies of seven defects by up to 0.03 eV (about 1%) in a stack on Si that is 12 Å wide, and a Si vacancy's by 0.18 eV (about 5%) in one of 11 Å. The search for forms had one round unless the method says two, and it can miss a lower one, above all in a glass. After one round, a harder search put some charge over 0.1 eV lower in r²SCAN in 18 of 70 random defects, by 0.55 eV on average (19% of those formation energies) and up to 1.3. After two, a third round did so in 8 of 50 others, by 0.47 eV on average (23% of those formation energies) and up to 1.0. A state with fewer than two unpaired electrons had our DFT code's light search for lower electronic states, and its standard one lowered none of 180 such states. In 139 defects, VASP's r²SCAN levels on the same structures differed by 0.02 eV on average (0.8% of the first layer's HSE06 gap).", "notes": ["Other charges were tried only in r²SCAN, which gave none that HSE06 took up. This cell can't show a shallow level.", "The defect may have further levels in its own layer's wider gap, since a charge whose orbital lies in the bands of Ge can't be kept on it here."], "conventions": "Edges, levels and orbitals count from each functional's own valence edge of Ge, where that layer comes nearest to the defect. A formation energy has the Fermi level there, and exchanges atoms with O₂ molecules. Atoms keep their numbers in the clean stack. The near atoms' places count from the defect's centre, with z across the layers. Each is at its periodic image nearest that, so a bond may cross the cell's edge. An IAO charge is an atom's charge in our DFT code's intrinsic atomic orbitals.", "the_site_in_the_clean_stack_in_HSE06": {"atoms": [{"atom": "O183", "bonds_angstrom": ["Si 1.637", "Si 1.641"], "bond_angles_degrees": [129.8], "iao_charge": -0.94}], "distances_between_its_neighbours_angstrom": [2.97]}, "band_edges_eV": {"HSE06": {"Ge": {"valence": 0.0, "conduction": 0.67}, "amorphous SiO₂": {"valence": -3.71, "conduction": 3.76}}, "HISS": {"Ge": {"valence": 0.0, "conduction": 0.93}, "amorphous SiO₂": {"valence": -4.23, "conduction": 4.32}}, "TASK": {"Ge": {"valence": 0.0, "conduction": 0.73}, "amorphous SiO₂": {"valence": -3.36, "conduction": 5.14}}, "r²SCAN": {"Ge": {"valence": 0.0, "conduction": 0.26}, "amorphous SiO₂": {"valence": -3.04, "conduction": 3.33}}, "G₀W₀ from HSE06, in the bulk crystal, on HSE06's scale, with no like correction to the defect's levels": {"known_error": "G₀W₀'s edges aren't shown to be better than the hybrids'.", "Ge": {"valence": -0.51, "conduction": 0.27}}}, "lowest held charges as the Fermi level rises through the gap of Ge": {"HSE06": ["0"], "HISS": ["0"], "TASK": ["0"], "r²SCAN": ["0"]}, "charge_states": [{"charge": "0", "formation_energy_eV": {"HSE06": 5.52, "HISS": 5.95, "r²SCAN": 5.7}, "in_HSE06": {"net_spin_moment_mu_B": 0, "atoms": [{"atom": "Si116", "bonds_angstrom": {"O165": 1.645, "O156": 1.647, "O135": 1.658, "Si127": 2.422}, "bond_angles_degrees": [91.2, 102.2, 109.6, 112.0, 116.1, 122.6], "iao_charge": 1.34, "iao_charge_in_the_clean_stack": 1.81}, {"atom": "Si127", "bonds_angstrom": {"O142": 1.616, "O143": 1.634, "O186": 1.643, "Si116": 2.422}, "bond_angles_degrees": [91.9, 105.0, 107.6, 110.6, 112.4, 125.5], "iao_charge": 1.37, "iao_charge_in_the_clean_stack": 1.82}], "distances_across_the_defect_angstrom": {"Si116–Si127": 2.42}, "new_bonds_angstrom": {"Si116–Si127": 2.42}, "largest_move_of_a_host_atom_angstrom": {"within 5 Å": 0.49, "beyond": 0.1}, "included_correction_for_periodic_images_eV": 0.0, "near_atoms_angstrom": {"Si127": [0.73, -1.09, -0.35], "Si116": [-1.47, -0.1, -0.19], "O142": [1.35, -1.44, 1.1], "O165": [-2.01, 0.65, 1.17], "O143": [1.91, -0.63, -1.38], "O135": [-1.99, 0.73, -1.52], "O186": [0.12, -2.51, -0.9], "O156": [-2.17, -1.58, -0.07], "O150": [0.02, 2.32, 1.37], "O168": [0.18, 0.54, -2.82], "Ge7": [-1.17, 1.55, 2.44], "Si130": [1.74, 0.3, -2.69], "Si122": [-1.29, -2.96, -0.2], "Si125": [-1.15, 1.42, -2.74], "Ge6": [1.97, -0.87, 2.64], "H101": [1.58, 3.24, -0.39], "Si100": [0.52, 3.63, 0.57]}}, "change of HSE06's formation energy in a cell of twice the area, eV": -0.01}], "to_add_to_HSE06's_formation_energies_eV": {"with O from amorphous SiO₂ that is in equilibrium with the element Si": -4.29}, "charges_tried_and_not_held": {"r²SCAN": {"+2": "a hole lay in the stack's own filled states, wholly or in part", "+1": "a hole lay in the stack's own filled states, wholly or in part"}}, "agreement_of_the_functionals": {"formation_energies_of_one_sign": "1 of 1"}, "run_times": ["r²SCAN relaxation in our DFT code, 8 runs (200 to 201 atoms): 65 to 491 s each on 16 vCPUs (AMD EPYC, Intel Xeon, Intel Xeon 6975P-C).", "search of the defect's forms with the learned potential PET-MAD, 2 runs (200 atoms): 271 to 424 s each on 16 vCPUs (AMD EPYC, Intel Xeon).", "r²SCAN single point with a search for lower states in our DFT code, 2 runs (200 to 201 atoms): 143 to 177 s each on 16 vCPUs (AMD EPYC).", "r²SCAN rough single points on the proposed forms in our DFT code, 4 runs (200 atoms): 75 to 380 s each on 16 vCPUs (Intel Xeon).", "relaxations with a learned potential, and not DFT, 2 runs (200 atoms): 6 s each on one shared H100.", "HSE06 relaxation in our DFT code, 2 runs (200 to 201 atoms): 404 to 514 s each on 16 vCPUs (AMD EPYC, Intel Xeon).", "HSE06 single point with a search for lower states in our DFT code (201 atoms): 45 s on one H200.", "HSE06 single point with a search for lower states in our DFT code (200 atoms): 684 s on 32 vCPUs (AMD EPYC).", "HISS single point with a search for lower states in our DFT code (200 atoms): 3,686 s on 32 vCPUs (Intel Xeon).", "HISS single point with a search for lower states in our DFT code (201 atoms): 64 s on one H200.", "TASK single point with a search for lower states in our DFT code, 2 runs (200 to 201 atoms): 155 to 600 s each on 16 vCPUs (AMD EPYC, Intel Xeon Platinum 8175M).", "HSE06 relaxation in our DFT code (402 atoms): 1,641 s on 60 vCPUs (AMD EPYC).", "HSE06 relaxation in our DFT code (401 atoms): 52 s on one H100."]}